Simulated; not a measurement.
{"formula": "NaYTe4O10", "space_group": "P4_2/nbc", "property": "relaxed structure and ground state", "method": {"name": "PBE0", "program": "dft", "in_general": "The crystal is relaxed with density functional theory in a plane-wave PAW code, using PBE0, a hybrid functional with a quarter of exact exchange, with spin. DFT starts from a learned potential's guess (PET-MAD or PET-OMat) where that lies near the starting structure, and from the starting structure too where the guess goes far. A few collinear magnetic orders are tried wherever a moment survives, and the relaxation keeps the starting symmetry unless such an order lowers it. All this is at 0 K, for perfectly ordered crystals, without zero-point energy, spin–orbit coupling, a Hubbard U or long-range dispersion forces. Here r²SCAN relaxes each crystal first and searches its magnetic orders. PBE0 then relaxes it again on a coarser k-mesh, and its energy is corrected to the usual mesh by the change that r²SCAN shows between the two. In HSE06, where we tested it, that leaves an error of about 2 meV per atom in an insulator, and up to 20 in a metal. Where both functionals give a crystal no moments and a gap of over 0.15 eV, and r²SCAN shows that the coarser mesh displaces its structure, that is corrected in the same way."}, "values": {"volume_Å3_per_atom": 17.07, "density_g_per_cm3": 4.76, "formation_energy_eV_per_atom": -1.577, "band_gap_eV": 5.27, "least_direct_gap_eV": 5.28, "magnetic_order": "none"}, "structure": {"origin_choice": 2, "cell": {"a": 9.028, "c": 13.407}, "sites": [["Na", "4c", 0.25, 0.25, 0.25], ["Y", "4a", 0.25, 0.25, 0], ["Te", "16k", 0.0325, 0.5569, 0.1202], ["O", "8j", 0.5436, 0.5436, 0.25], ["O", "16k", 0.0294, 0.1233, 0.9479], ["O", "16k", 0.0949, 0.1691, 0.3725]], "relaxed_in": "PBE0", "starting_structure": "a measured one from the Crystallography Open Database", "before_relaxation": {"space_group": "P4_2/nbc", "origin_choice": 2, "cell": {"a": 8.934, "c": 13.485}, "sites": [["Na", "4c", 0.25, 0.25, 0.25], ["Y", "4a", 0.25, 0.25, 0], ["Te", "16k", 0.0348, 0.5557, 0.1218], ["O", "8j", 0.5466, 0.5466, 0.25], ["O", "16k", 0.03, 0.1254, 0.9464], ["O", "16k", 0.0924, 0.1694, 0.3716]]}}, "measured": ["Measured at 298 K: a = 8.934 Å and c = 13.485 Å (Kim et al., Inorganic Chemistry, 2014; COD 4341953). The relaxed volume is 1.5% larger. In the measured cell, the relaxed fractional coordinates put every atom within 0.04 Å of its measured place."], "notes_on_the_results": {"notes": ["Relaxed NaYTe₄O₁₀: space group P4_2/nbc, 64 atoms in the primitive cell, 17.07 Å³ per atom, 4.76 g/cm³", "Neighbours: Na has 6 O (4 at 2.28 and 2 at 2.63 Å). Y has 8 O (4 at 2.33 and 4 at 2.40 Å). Te has 4 O (3 at 1.85 to 1.97 and 1 at 2.45 Å) [TeO₃ trigonal pyramid]. O1 has 2 Te at 1.97 Å (137° apart) and 1 Na at 2.63 Å. O2 has 2 Te at 1.87 and 2.45 Å and 1 Y at 2.40 Å. O3 has 1 Te at 1.85 Å, 1 Na at 2.28 Å and 1 Y at 2.33 Å. The shortest Na–Y distance is 3.35 Å.", "Formation energy: −1.577 eV per atom, from bcc Na (space group Im-3m), hcp Y (space group P6_3/mmc, ferromagnetic in the lowest state that our search found in PBE0, unlike the real metal), trigonal Te (space group P3_121) and O₂ molecules.", "Magnetism: no moments.", "r²SCAN had relaxed the crystal to 16.95 Å³ per atom.", "Band gap (PBE0): 5.27 eV, indirect, from a point near k = (0, 0, 0.33) to Γ. At their nearest, the two edges' k-points lie 0.16 Å⁻¹ apart. The least direct gap is 5.28 eV, at Γ. On this structure r²SCAN's gap is 3.77 eV, and its least direct gap is 3.79 eV. Here k is in the reciprocal axes of the conventional cell."]}, "run_times": {"this_calculation": ["The learned potential PET-MAD, first guess at the structure, which DFT may not use (64 atoms): 19 s on 4 vCPUs (AMD EPYC).", "r²SCAN single point, 3 runs (64 atoms): from 16 s (36 k-points) to 24 s (8 k-points, spin-polarised) on 16 vCPUs (AMD EPYC), summing to 57 s.", "r²SCAN single point (64 atoms, 4 k-points): 19 s on 4 vCPUs (AMD EPYC).", "r²SCAN relaxation (64 atoms, 8 k-points, 6 steps): 27 s on 16 vCPUs (AMD EPYC).", "PBE0 relaxation (64 atoms, 4 k-points, 5 steps): 50 s on 32 vCPUs (AMD EPYC).", "r²SCAN single point with band energies, 2 runs (64 atoms, 8 k-points): 34 s (bands at 19 k-points) and 45 s (bands at 46 k-points) on 16 vCPUs.", "PBE0 single point with band energies (64 atoms, 4 k-points, bands at 1 k-point): 31 s on 32 vCPUs (AMD EPYC).", "Together these used 89 vCPU-minutes."]}}